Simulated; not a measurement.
{"formula": "C6H10O3", "space_group": "P-1", "property": "band gap", "method": {"name": "HSE06, without phonons or spin–orbit coupling, but for the values that name the coupling", "program": "dft", "known_error": ""}, "notes": ["HSE06's band edges were sought on its k-mesh, at points where the ground state's bands lie at or near their edges, and where its own levels pointed to a narrower gap. So a place that symmetry doesn't fix is usually taken from those bands, and is only rough.", "Coordinates of k are in the reciprocal axes of the conventional cell."], "values": {"band_gap_eV": 3.74, "gap_type": "indirect", "valence_top_at": "zone-boundary point k = (0, 0, 0.5)", "conduction_bottom_at": "near k = (0.37, 0.29, −0.45)", "least_direct_gap_eV": 3.88, "least_direct_gap_at": "Γ", "band_gap_with_spin_orbit_eV": 3.74}, "structure": {"cell": {"a": 6.646, "b": 6.908, "c": 7.738, "alpha": 111.48, "beta": 95.07, "gamma": 107.91}, "sites": [["C", "2i", 0.1302, 0.1919, 0.3751], ["C", "2i", 0.1372, 0.318, 0.0959], ["C", "2i", 0.1903, 0.3164, 0.5931], ["C", "2i", 0.1819, 0.3709, 0.3021], ["C", "2i", 0.268, 0.5773, 0.4489], ["C", "2i", 0.2779, 0.5583, 0.6297], ["H", "2i", -0.0291, 0.1988, 0.0274], ["H", "2i", 0.0422, 0.9146, 0.6787], ["H", "2i", 0.0486, 0.2829, 0.6551], ["H", "2i", 0.1587, 0.4666, 0.0691], ["H", "2i", 0.2221, 0.083, 0.3242], ["H", "2i", 0.2454, 0.2392, 0.0255], ["H", "2i", 0.3102, 0.2743, 0.6631], ["H", "2i", 0.3693, 0.7871, 0.3306], ["H", "2i", 0.4094, 0.7727, 0.0267], ["H", "2i", 0.4605, 0.0016, 0.7972], ["O", "2i", 0.3341, 0.7825, 0.4525], ["O", "2i", 0.3475, 0.7208, 0.7869], ["O", "2i", 0.469, 0.8372, 0.1642]], "relaxed_in": "r²SCAN+rVV10", "starting_structure": "a measured one from the Crystallography Open Database"}, "ground_state": {"method": "r²SCAN+rVV10", "program": "dft", "energy_above_hull_meV_per_atom": 134, "band_gap_eV": 2.83, "magnetic_order": "none"}, "notes_on_the_results": {"notes": ["Spin–orbit coupling doesn't change the gap in r²SCAN on this structure, and so is taken not to change HSE06's.", "The remaining notes are on the crystal's structure and ground state.", "Its volume ends 7% smaller than in the measured structure from which it began. The calculation leaves out thermal and zero-point expansion."]}, "run_times": {"this_property": ["HSE06 single point with band energies (38 atoms, 36 k-points, bands at 7 k-points): 21 s on 16 vCPUs (AMD EPYC).", "r²SCAN single point, 2 runs (38 atoms): 7 s (36 k-points) and 11 s (150 k-points) on 16 vCPUs (AMD EPYC).", "r²SCAN single point with band energies, 3 runs (38 atoms, 36 k-points): from 6 s (bands at 44 k-points) to 10 s (bands at 155 k-points) on 16 vCPUs (AMD EPYC), summing to 22 s.", "r²SCAN+SOC single point with band energies (38 atoms, 36 k-points, with a search for the band edges over many further k-points): 11 s on 16 vCPUs (AMD EPYC).", "Together these used 19 vCPU-minutes.", "Of these, the runs added for a study of the band edges with spin–orbit coupling (methods run: r²SCAN, r²SCAN+SOC) used 14 vCPU-minutes.", "A calculation may also rest on runs that weren't added for it."]}}